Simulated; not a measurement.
{"formula": "TiSe2", "space_group": "P-3m1", "property": "the elastic constants, and the bulk, shear and Young's moduli", "method": {"name": "small strains, starting from the crystal as relaxed in RPBE", "program": "our DFT code", "run_in": "RPBE", "as_run": ["Our DFT code strained the relaxed crystal, in RPBE."], "by_quantity": ["elastic constant C₁₁, elastic constant C₁₂, elastic constant C₁₃, elastic constant C₃₃, elastic constant C₄₄, elastic constant C₆₆: RPBE; from a calculation that gave no moduli"], "in_general": "The cell is strained slightly along each independent direction, its atoms are relaxed, and the elastic constants are read from the stresses, in the ground state's own method and magnetic order. The moduli are Hill's means for a dense polycrystal at 0 K. They say how a perfect crystal gives at first, and nothing of when it yields or breaks. Our DFT code, VASP or ABINIT gives the forces and stresses, and our own scripts fit the constants to them. Outside our DFT code they also relax the atoms, and they correct VASP's stress for its cutoff."}, "notes": ["Our DFT code strained the relaxed crystal, in RPBE."], "caution": "Some of these results are doubtful; see the notes after them.", "structure": {"cell": {"a": 3.587, "c": 8.261}, "sites": [["Ti", "1a", 0, 0, 0], ["Se", "2d", "1/3", "2/3", 0.1874]], "relaxed_in": "RPBE", "starting_structure": "a measured one from the Crystallography Open Database"}, "values": {"bulk_modulus_in_GPa": null, "shear_modulus_in_GPa": null, "Young's_modulus_in_GPa": null}, "notes_on_the_results": {"notes": ["Elastic constants in GPa (atoms relaxed under strains of about 2%, x along a and y in the plane of a and b): C₁₁ = 70.5, C₁₂ = 14.7, C₁₃ = 0.4, C₃₃ = 1.4, C₄₄ = 0.0, C₁₄ = 0.0.", "Hill's mean would give a bulk modulus of 10.3 GPa and a shear modulus of 7.0 GPa. Those may be far off, and don't count as results, since the strain ε₄ costs too little to tell whether the crystal is mechanically stable."], "on_the_method": {"caveats": ["Its layers, chains or molecules are all but unbound in this functional, so its volume probably depends on where the relaxation stopped."]}}, "run_times": {"this_calculation": ["Our DFT code, RPBE relaxation in a fixed cell for the elastic constants, 4 runs (3 atoms, 3,969 k-points): from 22 s (4 steps) to 29 s (5 steps) on 16 vCPUs (AMD EPYC), summing to 98 s."]}}